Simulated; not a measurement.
{"formula": "C13H9ClO4", "space_group": "P2_1", "property": "relaxed structure and formation energy", "method": {"name": "r²SCAN+rVV10", "program": "dft", "known_error": "On molecular and organic crystals with hydrogen in our tests, none with a Hubbard U, it put 14 formation energies 0.1 eV per atom below their measured enthalpies, and made volumes 5% too small, on average. Its competing phases and elements may have used any of our builds. Put on one zero, their energies agreed within 0.13 meV per atom in nine of ten, but about one magnetic run in fifty ended in another state."}, "notes": ["The hull is built from a list of measured and predicted phases of these elements, in the same method. Most of those were relaxed by a learned potential and then loosely by DFT, which in a few left the potential's cell as it was.", "The formation energy leaves out zero-point energy, which matters with so much hydrogen.", "The cohesive energy is relative to free atoms, and not to free molecules.", "An organic compound can lie far above the hull and still keep, since its bonds change only over high barriers.", "The groups are judged by their atoms' distances, and leave out bonds to metals.", "A label such as C1 counts that element's sites, in the structure's order.", "The formation energy is relative to graphite, H₂ molecules, O₂ molecules and Cl₂ molecules.", "Our list of phases has no other structure of this formula, so none was compared.", "In a crystal of molecules, the gap in r²SCAN+rVV10 was typically 35 to 45% narrower than by G₀W₀ in our tests."], "values": {"formation_energy_eV_per_atom": -0.25, "energy_above_hull_meV_per_atom": 291, "cohesive_energy_eV_per_atom": 5.21, "band_gap_eV": 2.17, "gap_is_direct": false, "least_direct_gap_eV": 2.18, "density_g_per_cm3": 1.63, "volume_Å3_per_atom": 10.0, "magnetic_order": "none", "covalent_groups_of_non_metals_per_formula_unit": {"C13H9ClO4": 1}, "dimensions_of_bonding": 0, "is_polar": true, "nearest_neighbours_Å": {"C–H": 1.08, "C–O": 1.21, "C–C": 1.35, "C–Cl": 1.7}, "neighbours": {"C1 and C11": "1 O at 1.23 to 1.36 Å and 2 C at 1.35 to 1.55 Å", "C2": "1 O at 1.44 Å and 3 C (1 at 1.49, 1 at 1.53 and 1 at 1.55 Å)", "C3": "2 C at 1.35 and 1.47 Å (109° apart) and 1 Cl at 1.70 Å", "C4, C9 and C10": "3 C at 1.35 to 1.49 Å", "C5 and C13": "1 H at 1.08 Å and 2 C at 1.35 to 1.43 Å (C–C–C 121 to 123°)", "C6 and C8": "3 H at 1.09 Å and 1 C at 1.47 to 1.53 Å", "C7": "2 O at 1.21 and 1.36 Å and 1 C at 1.47 Å", "C12": "1 H at 1.08 Å, 1 O at 1.34 Å and 1 C at 1.36 Å (O–C–C 123°)", "H1, H2, H3, H4, H5, H6, H7, H8 and H9": "1 C at 1.08 to 1.09 Å", "O1 and O4": "1 C at 1.21 to 1.23 Å", "O2 and O3": "2 C at 1.34 to 1.44 Å (110 to 119° apart)", "Cl": "1 C at 1.70 Å"}, "lowest_mixture_of_other_formulas": [{"formula": "(H3O)Cl·3H2O", "space_group": "P2_1", "share_of_atoms": 0.518, "formation_energy_eV_per_atom": -1.045, "structure_is_by_analogy": true}, {"formula": "C", "share_of_atoms": 0.481}], "energy_above_that_mixture_meV_per_atom": 291}, "structure": {"cell": {"a": 5.099, "b": 9.033, "c": 11.977, "beta": 101.92}, "sites": [["C", "2a", -0.0024, 0, 0.1021], ["C", "2a", 0.0489, 0.6079, 0.8037], ["C", "2a", 0.0537, 0.0758, 0.3906], ["C", "2a", 0.1153, 0.5277, 0.7039], ["C", "2a", 0.1616, 0.3692, 0.9101], ["C", "2a", 0.2015, 0.5306, 0.2277], ["C", "2a", 0.2514, 0.1763, 0.3577], ["C", "2a", 0.2665, 0.7193, 0.8547], ["C", "2a", 0.3053, 0.4081, 0.7265], ["C", "2a", 0.3143, 0.3283, 0.8324], ["C", "2a", 0.3748, 0.6615, 0.2315], ["C", "2a", 0.4549, 0.361, 0.6521], ["C", "2a", 0.477, 0.1987, 0.8458], ["H", "2a", -0.0045, 0.5637, 0.2282], ["H", "2a", 0.1582, 0.2973, 0.9823], ["H", "2a", 0.2013, 0.4662, 0.1511], ["H", "2a", 0.2055, 0.7806, 0.9237], ["H", "2a", 0.2742, 0.4622, 0.3029], ["H", "2a", 0.2955, 0.7961, 0.7878], ["H", "2a", 0.456, 0.6625, 0.8866], ["H", "2a", 0.4561, 0.4102, 0.57], ["H", "2a", 0.4819, 0.1271, 0.9187], ["O", "2a", 0.1514, 0.0362, 0.0398], ["O", "2a", 0.1917, 0.1892, 0.2423], ["O", "2a", 0.3791, 0.7448, 0.3268], ["O", "2a", 0.4424, 0.237, 0.4161], ["Cl", "2a", 0.0783, 0.0235, 0.5286]], "relaxed_in": "r²SCAN+rVV10", "before_relaxation": {"source": "a measured one from the Crystallography Open Database", "space_group": "P2_1", "cell": {"a": 5.307, "b": 9.163, "c": 12.211, "beta": 99.67}, "sites": [["C", "2a", 0.0022, 0, 0.1056], ["C", "2a", 0.0458, 0.6045, 0.8007], ["C", "2a", 0.0572, 0.0628, 0.3873], ["C", "2a", 0.1035, 0.5206, 0.7028], ["C", "2a", 0.1558, 0.3726, 0.9077], ["C", "2a", 0.2184, 0.5386, 0.2255], ["C", "2a", 0.2387, 0.1678, 0.3527], ["C", "2a", 0.2563, 0.7126, 0.8459], ["C", "2a", 0.289, 0.4025, 0.7248], ["C", "2a", 0.3004, 0.3288, 0.8322], ["C", "2a", 0.3951, 0.6636, 0.2312], ["C", "2a", 0.4334, 0.3545, 0.6512], ["C", "2a", 0.4651, 0.2036, 0.8457], ["H", "2a", 0.034, 0.5809, 0.235], ["H", "2a", 0.154, 0.3069, 0.973], ["H", "2a", 0.198, 0.4969, 0.153], ["H", "2a", 0.208, 0.7819, 0.91], ["H", "2a", 0.267, 0.4779, 0.288], ["H", "2a", 0.276, 0.7839, 0.782], ["H", "2a", 0.423, 0.6629, 0.872], ["H", "2a", 0.436, 0.3949, 0.57], ["H", "2a", 0.457, 0.1269, 0.917], ["O", "2a", 0.1546, 0.0356, 0.0453], ["O", "2a", 0.1809, 0.1859, 0.2425], ["O", "2a", 0.4032, 0.7406, 0.3272], ["O", "2a", 0.4174, 0.2279, 0.4088], ["Cl", "2a", 0.0859, 0.0039, 0.5203]]}}, "measured": ["Measured at an unlisted temperature: a = 5.307 Å, b = 9.163 Å, c = 12.211 Å and β = 99.67° (Flon et al., Chemical Communications, 2024; COD 7133977). The relaxed volume is 7.8% smaller. In the measured cell, the relaxed fractional coordinates put every atom but H within 0.19 Å of its measured place, and every H within 0.32 Å. A measured place of H is often rough, above all where it was found with X-rays, which hardly see H and put it too near the atom that it is bonded to."], "notes_on_the_results": {"notes": ["DFT reaches this structure both by itself and after a learned potential has taken the relaxation's first steps. No distortion of lower symmetry was looked for, except any that an order of spins or orbitals brings, so the crystal may be unstable against one.", "Its volume ends 8% smaller than in the measured structure from which it began. The calculation leaves out thermal and zero-point expansion.", "The strongest bonds, judged by their lengths, form separate C₁₃H₉O₄Cl groups, and the shortest contact between those is H–H at 2.31 Å. Between atoms other than H it is O–O at 3.03 Å.", "No moments survive from a start with parallel spins.", "The band gap is indirect, from the zone-boundary point k = (0.5, 0, −0.5) to the zone-boundary point k = (0.5, 0, 0). At their nearest, the two edges' k-points lie 0.27 Å⁻¹ apart. The least direct gap lies at the zone-boundary point k = (0.5, 0, 0). Here k is in the reciprocal axes of the conventional cell."]}, "run_times": {"relaxation_and_ground_state": ["The learned potential PET-MAD, first guess at the structure, which DFT may not use (54 atoms): 31 s on 4 vCPUs (AMD EPYC).", "r²SCAN+rVV10 single point, 2 runs (54 atoms, 16 k-points, spin-polarised): 15 s each on 16 vCPUs (AMD EPYC).", "r²SCAN+rVV10 relaxation, 4 runs (54 atoms): from 12 s (20 k-points, 2 steps) to 41 s (16 k-points, 14 steps) on 16 vCPUs, summing to 1.8 min.", "r²SCAN+rVV10 single point with band energies, 2 runs (54 atoms, 20 k-points): 17 s (bands at 20 k-points) and 35 s (bands at 75 k-points) on 16 vCPUs (AMD EPYC).", "Together these used 53 vCPU-minutes."]}}